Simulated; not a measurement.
{"material": "A free film of polar orthorhombic (Pca2₁) HfO2 with (011) faces, 8 layers of cations thick, at its crystal's own lattice, with 3 × (HCl taken up) on each face of the cell", "series": ["A free film of polar orthorhombic (Pca2₁) HfO2 with (011) faces, 8 layers of cations thick, at its crystal's own lattice, with both faces ended alike. What changes is the ending.", "A free film of HfO2 with faces that come from the fluorite cube's {110}, 8 layers of cations thick, at its crystal's own lattice, with 3 × (HCl taken up) on each face of the cell. What changes is the phase and its face.", "A free film of polar orthorhombic (Pca2₁) HfO2 with (011) faces, 8 layers of cations thick, at its crystal's own lattice, with n × (HCl taken up) on each face of the cell. What changes is the number n.", "A free film of a compound in the phase polar orthorhombic (Pca2₁) with (011) faces, 8 layers of cations thick, at its crystal's own lattice, with 3 × (HCl taken up) on each face of the cell. What changes is the compound."], "method": "Plane-wave PAW DFT in VASP 6.6.1, with static nuclei and a 600 eV cutoff, on a neutral periodic film of Hf16O32Cl6H6 with 14 Å of vacuum and a dipole correction. It was cut from the crystal's r²SCAN+rVV10 structure (indexed on a cell of 5.225, 5.015 and 5.038 Å at 90.0°, 90.0° and 90.0°), with a face of 5.225 × 7.108 Å at 90.0°. Energies are on a 2×1 k-mesh that is shifted off Γ. Levels are on a 2×2 one with Γ, which can miss a band's edge, and so are HSE06's energies, as differences from r²SCAN+rVV10's. One-shot HSE06 is HSE06's energy and levels on r²SCAN+rVV10's orbitals, without self-consistency. There is no vibrational energy, substrate or electrode. The learned potential PET-MAD, with an electrostatic term of ours, relaxed 1687 arrangements of a face on 2 cuts of the crystal, with the inside held, and then 57 whole films. It also relaxed 12 starts made from the forms that like films take at another thickness or strain, in a smaller cell or in a like compound. This film comes from such a start. With steps from PET-MAD, r²SCAN+rVV10 relaxed 8 structures, and this is the lowest that keeps the phase. The others ended +0.07, -0.09, -0.17, +0.20, +0.20, +0.45 and +0.49 eV from it. No larger cell was searched, and no other phase unless this film or a like one fell into it. Every atom was free, with no symmetry. The other functionals' values are single points on that structure and on its crystal's. By our own marks, a film keeps its phase if at most a twentieth of its middle layers' bonds break, as few are new, and as vectors they lie within 0.35 Å of the crystal's on average. A bond that moves by over 1.2 Å counts as broken.", "known_errors": ["We have no measured energy for this sort of ending.", "The crystals' ionisation energies in HSE06, one-shot or self-consistent, against 9 from photoemission on oxides and GaN: 7% off on average (our mark is 10%), and 3 are too large in size; the changes between them are 71% off (mark 50%), and 24 of 27 go the right way. This missed our marks.", "A search with twice the effort, from another seed, found a lower form, by over 0.02 J/m², in 3 of 34 films with an ending or moved ions that keep their phase. The largest gain was 0.09 J/m², or 8% of their mean surface energy.", "The records give the forms so found, but a film with no such start may have missed as much.", "With hydrogen on the faces, the levels depend on which of several nearly tied arrangements is lowest. In 33 of our first 94 watered films with several forms, those within 0.1 eV of each other differed by over 0.5 eV in the vacuum's step, and by up to 1.9 eV, or 30% of an ionisation energy.", "In PBEsol, Quantum ESPRESSO's energies for each area differ from VASP's by 1.1% on average, in 82 of our bare films.", "On average over the 348 of our bare HfO2 films that had both, one-shot HSE06 differs from self-consistent HSE06 by 0.3% in the energy for each area, +0.05 eV (+0.6%) in the ionisation energy and +0.13 eV (+2.5%) in the gap.", "Another code, our DFT code, with its own PAW files, puts the polar, antipolar and tetragonal crystals' r²SCAN+rVV10 energies over the monoclinic's within 2.1 meV per cation of VASP's, and within 3.5%."], "doubts": ["Some of these results are doubtful; see the notes after them."], "thickness_at_the_crystal's_density_nm": 1.42, "r²SCAN+rVV10_phase": "Of the 81 bonds that its middle has as cut, it has broken 2, and it has made 2 new. As vectors they lie 0.26 Å from the crystal's. The coordination there is 6.4. So it keeps its phase. It is only metastable, as another film that was found lies 0.17 eV a cell (11 meV per cation) lower in r²SCAN+rVV10, at the same lattice. Of the 81 bonds that that one's middle has as cut, it has broken 1, and it has made 7 new. As vectors they lie 0.49 Å from the crystal's. The coordination there is 6.5. So it has left its phase, as it was cut. Of the compound's crystals that we calculated, each turned and strained to fit, the nearest to its middle is tetragonal (P4₂/nmc), with the atoms a root-mean-square 0.15 Å off, and the next is cubic P-43m (the rhombohedral R3m phase before any strain), at 0.21 Å. That is no close fit.", "energies": {"about": "The film's energy over that of its crystal and the gases, for the area of its two faces, so it's their mean. The cell takes up 6 HCl, as free molecules at 0 K.", "excess_energy_J_per_m2": {"r²SCAN+rVV10": 0.031, "r²SCAN": 0.022, "PBEsol": -0.078, "LDA": -0.319, "one-shot HSE06": 0.055}, "the_compound's_usual_phase": "monoclinic (P2₁/c)", "the_film's_energy_over_that_phase's_crystal_and_the_gases_meV_per_cation": {"r²SCAN+rVV10": 53.6, "r²SCAN": 68.1, "PBEsol": 37.2, "LDA": -44.0, "one-shot HSE06": 87.7}, "its_own_crystal's_part_of_that_meV_per_cation": {"r²SCAN+rVV10": 44.8, "r²SCAN": 61.7, "PBEsol": 60.0, "LDA": 48.6, "one-shot HSE06": 71.9}, "coverage": "8.08 × (HCl taken up) per nm²", "energy_of_the_change_from_the_bare_film_eV": {"for": "each (HCl taken up)", "r²SCAN+rVV10": -1.642, "r²SCAN": -1.442, "PBEsol": -1.415, "LDA": -1.776, "one-shot HSE06": -1.295, "methods_agree_on_the_sign": "yes"}}, "r²SCAN+rVV10_stress": {"about": "The film's stress beyond its crystal's, as the mean of its two faces. It's positive where a face would shrink, and x is along the cell's first axis.", "excess_stress_N_per_m": {"xx": -1.83, "yy": -2.51, "xy": 0.19}}, "r²SCAN+rVV10_polarisation": {"the_crystal's_bound_charge_by_formal_charges": "0.91 e on each face of the cell (39 μC/cm²), positive on the bottom", "cations'_mean_shift_against_the_anions_along_x_y_and_the_normal_A": {"in_the_crystal": [0.0, 0.204, -0.203], "in_the_film's_middle": [-0.002, 0.181, -0.057]}, "about_that_shift": "The film's is the crystal's, plus the mean change in each middle cation's offset from the centre of the 8 anions that are its nearest in the unstrained crystal.", "that_shift_in_the_middle_along_the_crystal's_as_percent_of_it": 59}, "levels_eV": {"the_top's_vacuum_over_the_bottom's": {"r²SCAN+rVV10": 1.16, "r²SCAN": 1.16, "PBEsol": 1.06, "LDA": 1.05}, "about_the_edges": "Against the vacuum beside each face. The film's own edges are its last filled and first empty levels, wherever in the film they lie. The crystal's edges are those of the bulk, placed by the mean potential at the middle layers' cations, so they leave out surface states and confinement.", "the_film's_own_edges": {"r²SCAN+rVV10": {"top": {"ionisation_energy": 8.22, "electron_affinity": 4.65}, "bottom": {"ionisation_energy": 7.06, "electron_affinity": 3.49}, "gap": 3.57}, "one-shot HSE06": {"top": {"ionisation_energy": 8.87, "electron_affinity": 4.17}, "bottom": {"ionisation_energy": 7.71, "electron_affinity": 3.01}, "gap": 4.7}}, "the_crystal's_edges": {"r²SCAN+rVV10": {"top": {"ionisation_energy": 8.87, "electron_affinity": 3.87}, "bottom": {"ionisation_energy": 7.71, "electron_affinity": 2.7}, "gap": 5.01}, "one-shot HSE06": {"top": {"ionisation_energy": 9.63, "electron_affinity": 3.36}, "bottom": {"ionisation_energy": 8.47, "electron_affinity": 2.2}, "gap": 6.27}}, "change_in_the_crystal's_ionisation_energy_from_the_bare_film_as_the_faces'_mean": {"r²SCAN+rVV10": 1.94, "one-shot HSE06": 1.94, "methods_agree_on_the_sign": "yes"}}, "r²SCAN+rVV10_structure": {"about": "Coordinations are Hoppe's effective ones, with their weighted bond lengths. An anion's charge is Bader's, with its hydrogens'. A face's anions are those down to 1.2 Å under its outer layer of cations.", "space_group_within_0.05_A": "P1", "its_cut_leaves_two_like_faces": false, "the_crystal": {"coordination": 6.8, "bond_A": 2.131, "bader_charge_e": 2.66, "anions": ["4 O on 3 cations at 2.10 Å, -1.32 e", "4 O on 4 cations at 2.17 Å, -1.34 e"]}, "layers_of_cations_from_the_top": {"coordination": [6.2, 6.9, 6.4, 6.5, 6.4, 6.5, 6.9, 6.0], "bond_A": [2.186, 2.169, 2.121, 2.117, 2.114, 2.12, 2.146, 2.187], "bader_charge_e": [2.62, 2.66, 2.66, 2.67, 2.66, 2.66, 2.65, 2.58]}, "spacings_between_them_A": [1.77, 1.861, 1.813, 1.773, 1.789, 1.852, 1.639], "their_changes_from_the_crystal's_percent": [-0.4, 4.7, 2.0, -0.3, 0.7, 4.2, -7.8], "each_face's_anions_and_any_foreign_ones_inside": {"top": ["2 Cl on 1 cation at 2.50 Å, -0.66 e", "1 Cl on 2 cations at 2.64 Å, -0.70 e", "2 O on 3 cations at 2.04 Å, -1.28 e", "1 OH on 3 cations at 2.27 Å, -0.69 e", "1 OH2 on 1 cation at 2.20 Å, -0.00 e"], "bottom": ["2 Cl on 1 cation at 2.41 Å, -0.65 e", "1 Cl on 2 cations at 2.63 Å, -0.70 e", "2 O on 3 cations at 2.06 Å, -1.29 e", "1 OH on 3 cations at 2.20 Å, -0.68 e", "1 OH2 on 0 cations, +0.05 e"]}, "cell_A": [[5.225, 0.0, 0.0], [0.0, 7.108, 0.0], [0.0, 0.0, 31.9]], "fractional_positions": {"Cl": "0.5854 0.7193 0.7812; 0.1915 0.2995 0.7703; 0.0897 0.8553 0.7283; 0.6393 0.6648 0.2960; 0.0755 0.9659 0.2397; 0.0941 0.4894 0.2384", "H": "0.6513 0.0236 0.7738; 0.8667 0.1800 0.7667; 0.8942 0.4486 0.7356; 0.6774 0.2435 0.2725; 0.4223 0.3158 0.2331; 0.7101 0.3253 0.2188", "O": "0.6841 0.1475 0.7615; 0.7772 0.4579 0.7115; 0.3005 0.4872 0.6918; 0.5996 0.9683 0.6896; 0.1628 0.1839 0.6649; 0.6906 0.2487 0.6486; 0.7099 0.6821 0.6478; 0.1835 0.7531 0.6423; 0.3311 0.4648 0.6038; 0.7848 0.9701 0.5920; 0.8558 0.4262 0.5890; 0.3006 0.0090 0.5881; 0.1531 0.7282 0.5474; 0.6422 0.6730 0.5376; 0.2236 0.2632 0.5340; 0.7239 0.2137 0.5295; 0.3455 0.9809 0.4914; 0.8602 0.9151 0.4811; 0.2745 0.5143 0.4782; 0.7705 0.4746 0.4740; 0.1372 0.2337 0.4374; 0.6348 0.1688 0.4235; 0.2168 0.7597 0.4221; 0.7143 0.7267 0.4182; 0.3306 0.4814 0.3729; 0.2631 0.0213 0.3703; 0.8472 0.4237 0.3695; 0.7614 0.9758 0.3596; 0.1516 0.7445 0.3262; 0.2730 0.2414 0.3117; 0.7724 0.2383 0.3039; 0.5868 0.2493 0.2340", "Hf": "0.5170 0.7019 0.7063; 0.4731 0.2344 0.7051; 0.9263 0.9671 0.6523; 0.0071 0.4659 0.6481; 0.4585 0.7409 0.5952; 0.5378 0.2383 0.5886; 0.0329 0.0029 0.5384; 0.9733 0.4913 0.5317; 0.4670 0.2529 0.4798; 0.5280 0.7419 0.4792; 0.0196 0.5053 0.4249; 0.9613 0.9927 0.4218; 0.4582 0.7659 0.3698; 0.5409 0.2395 0.3608; 0.0529 0.4749 0.3156; 0.0381 0.0121 0.3124"}}, "notes_on_the_results": {"doubts": ["By formal charges, the crystal's polarisation and any moved ions leave over 11 μC/cm² on each face. So its energy and stress include those of the field and the changed polarisation throughout it, and aren't its faces' own.", "The bare film that its change counts from is only metastable, 0.36 J/m² over one that has left the phase, in r²SCAN+rVV10.", "No barrier towards the lower film was calculated, so this one may only rest on a shoulder on the way there.", "Some of its molecules are on no cation, and can turn at little cost, so its levels and the vacuum's step are those of just one of many nearly tied arrangements."]}, "run_times": ["a crystal's r²SCAN+rVV10 relaxation in VASP, with steps from PET-MAD, 6 runs (12 atoms): 264 to 519 s each on 8 vCPUs (AMD EPYC).", "a search of the faces with the learned potential PET-MAD, 6 runs (48 to 60 atoms): 299 to 1,154 s each on 16 vCPUs (AMD EPYC, Intel Xeon).", "a film's r²SCAN+rVV10 relaxation in VASP, with steps from PET-MAD, 15 runs (48 to 60 atoms): 446 to 2,194 s each on 16 vCPUs (AMD EPYC, Intel Xeon).", "relaxations with the learned potential PET-MAD, 5 runs (48 to 60 atoms): 39 to 77 s each on 8 vCPUs (AMD EPYC, Intel Xeon).", "a film's single points in VASP, in r²SCAN+rVV10, r²SCAN, PBEsol and the LDA, with Bader's charges by critic2, 2 runs (48 to 60 atoms): 600 to 844 s each on 16 vCPUs (Intel Xeon).", "a film's one-shot HSE06 single point in VASP, after one in r²SCAN+rVV10, 2 runs (48 to 60 atoms): 608 to 979 s each on 16 vCPUs (AMD EPYC, Intel Xeon).", "a crystal's single points in VASP, in r²SCAN+rVV10, r²SCAN, PBEsol and the LDA, with Bader's charges by critic2, 2 runs (12 atoms): 138 to 257 s each on 8 vCPUs (AMD EPYC, Intel Xeon).", "a crystal's one-shot HSE06 single point in VASP, after one in r²SCAN+rVV10, 3 runs (12 atoms): 124 to 135 s each on 8 vCPUs (AMD EPYC, Intel Xeon).", "a crystal's r²SCAN+rVV10 relaxation in VASP, with steps from PET-MAD, 3 runs (12 to 24 atoms): 415 to 482 s each on 16 vCPUs (AMD EPYC).", "a crystal's single points in VASP, in r²SCAN+rVV10, r²SCAN, PBEsol and the LDA, with Bader's charges by critic2 (12 atoms): 176 s on 16 vCPUs (AMD EPYC).", "a film's HSE06 single point in VASP, after one in r²SCAN+rVV10 (48 atoms): 4,595 s on 32 vCPUs (AMD EPYC).", "a crystal's HSE06 single point in VASP, after one in r²SCAN+rVV10 (12 atoms): 711 s on 32 vCPUs (AMD EPYC).", "a molecule's r²SCAN+rVV10 relaxation in VASP, and its single points in the other functionals (2 atoms): 239 s on 16 vCPUs (AMD EPYC)."]}